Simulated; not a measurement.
{"formula": "Sr3Co4Si4", "space_group": "I-43m", "property": "relaxed structure and formation energy", "method": {"name": "r²SCAN", "program": "dft", "known_error": "On magnetic metals in our tests, it missed measured formation enthalpies by 0.08 eV per atom and volumes by 2% on average. Its competing phases and elements may have used any of our builds. Put on one zero, their energies agreed within 0.13 meV per atom in nine of ten, but about one magnetic run in fifty ended in another state."}, "notes": ["A learned potential took the relaxation's first steps, and DFT finished it. No distortion of lower symmetry was looked for, except any that an order of spins or orbitals brings, so the crystal may be unstable against one.", "The hull is built from a list of measured and predicted phases of these elements, in the same method. Most of those were relaxed by a learned potential and then loosely by DFT, which in a few left the potential's cell as it was.", "In our tests the cohesive energies of 22 transition metals missed by 0.4 eV per atom on average, and a compound carries its elements' errors in proportion.", "The states at the Fermi level are averaged over about 0.1 eV.", "The formation energy is relative to fcc Sr (ferromagnetic in r²SCAN, unlike the real metal; the moments lower that metal by about 8 meV per Sr atom), ferromagnetic fcc Co (lower in r²SCAN than its usual form) and diamond Si.", "Our list of phases has no other structure of this formula, so none was compared.", "r²SCAN puts the magnetic metals Cr, Fe and Co too low in energy beside many of their compounds, so one that has been made can seem unstable, most of all where that element is among its competing phases. In our tests, the formation energies of CoSb, Co₂P, Zr₂Co, HfCo₂, FeGe, FeSi and Cr₃Si lay about 0.1 to 0.2 eV per atom above measured ones, but those of Pt's alloys with Cr or Fe (CrPt₃, FePt, FePt₃ and Fe₃Pt) lay about as far below."], "caution": "Some of these results are doubtful; see the notes after them.", "structure": {"cell": {"a": 7.331}, "sites": [["Sr", "6b", 0, 0.5, 0.5], ["Co", "8c", 0.1306, 0.1306, 0.1306], ["Si", "8c", 0.3156, 0.3156, 0.3156]], "relaxed_in": "r²SCAN", "before_relaxation": {"source": "a calculated one from the Alexandria database", "space_group": "I-43m", "cell": {"a": 7.341}, "sites": [["Sr", "6b", 0, 0.5, 0.5], ["Co", "8c", 0.1283, 0.1283, 0.1283], ["Si", "8c", 0.3143, 0.3143, 0.3143]]}}, "values": {"formation_energy_eV_per_atom": -0.354, "energy_above_hull_meV_per_atom": 84, "cohesive_energy_eV_per_atom": 4.26, "band_gap_eV": 0.0, "states_at_fermi_level_per_eV_per_atom": 0.55, "unenhanced_sommerfeld_coefficient_mJ_per_K2_per_mol_of_atoms": 1.29, "density_g_per_cm3": 5.15, "volume_Å3_per_atom": 17.91, "magnetic_order": "antiferromagnetic", "kind_of_order_is_decided_in_this_method": true, "net_moment_μB_per_formula_unit": 0.0, "dimensions_of_bonding": 3, "is_polar": false, "nearest_neighbours_Å": {"Co–Si": 2.35, "Sr–Si": 3.0}, "neighbours": {"Sr": "8 Si (4 at 3.00 and 4 at 3.54 Å), 4 Co at 3.03 Å and 4 Sr at 3.67 Å", "Co": "4 Si (1 at 2.35 and 3 at 2.38 Å), 3 Co at 2.71 Å and 3 Sr at 3.03 Å", "Si": "4 Co (1 at 2.35 and 3 at 2.38 Å) and 6 Sr (3 at 3.00 and 3 at 3.54 Å)"}, "shortest_distances_of_other_pairs_Å": {"Si–Si": 3.82}, "lowest_mixture_of_other_formulas": [{"formula": "SrCoSi", "space_group": "P4/nmm", "share_of_atoms": 0.545, "formation_energy_eV_per_atom": -0.423, "structure_is_by_analogy": true}, {"formula": "SrCo2Si2", "space_group": "I4/mmm", "share_of_atoms": 0.455, "formation_energy_eV_per_atom": -0.455, "structure_is_from": "the Materials Project"}], "energy_above_that_mixture_meV_per_atom": 84}, "notes_on_the_results": {"notes": ["DFT often gives a metal weak moments that the real one lacks, so this one's may not be real."]}, "run_times": {"relaxation_and_ground_state": ["The learned potential PET-OMat, first guess at the structure, which DFT may not use (11 atoms): 8 s on 4 vCPUs (AMD EPYC).", "r²SCAN single point, 7 runs: from 10 s (11 atoms, 7×7×7 k-mesh, light settings) to 30 s (22 atoms, 128 k-points, spin-polarised, light settings) on 4 vCPUs, summing to 1.9 min.", "r²SCAN single point, 6 runs (spin-polarised): from 13 s (11 atoms, 7×7×7 k-mesh, light settings) to 33 s (22 atoms, 128 k-points, light settings) on 16 vCPUs (AMD EPYC), summing to 2.2 min.", "r²SCAN relaxation, 5 runs (spin-polarised): from 12 s (11 atoms, 6×6×6 k-mesh, 4 steps) to 26 s (22 atoms, 5×5×5 k-mesh, 6 steps) on 16 vCPUs (AMD EPYC), summing to 83 s.", "r²SCAN single point with band energies (22 atoms, 256 k-points, bands at 51 k-points, spin-polarised): 42 s on 16 vCPUs (AMD EPYC).", "Together these used 76 vCPU-minutes."]}}